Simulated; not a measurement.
{"formula": "HgGa2Se4", "space_group": "I-4", "property": "the gap and the moments in HISS, a hybrid with two range separations", "method": {"name": "a middle-range hybrid, starting from the crystal as relaxed in r²SCAN+rVV10", "program": "dft", "run_in": "HISS", "in_general": "HISS has exact exchange only at middle range (Lucero et al., 2012). Spin–orbit coupling and zero-point motion are left out. Allowing for those, in our tests it usually beat HSE06 in main-group semiconductors above 1.5 eV (tetrahedral ones mostly within 0.3), copper and silver halides, and wide-gap ionic crystals, though there it stays too narrow. Narrower gaps were too wide, and transition-metal oxides' by up to 3 eV. The DFT code gives the levels and the moments, and our own scripts find the band edges among them.", "caveats": ["The authors of HISS fitted its three parameters partly to the band gaps of a small set of solids, and this crystal may have been among them."]}, "notes": ["The DFT code calculated the crystal as relaxed in r²SCAN+rVV10, with no atom moved, in HISS, which has exact exchange only at middle range, on PBE: at most 36%, where two electrons are 0.8 Å apart, and none where they meet or are far apart."], "structure": {"cell": {"a": 5.756, "c": 10.782}, "sites": [["Hg", "2a", 0, 0, 0], ["Ga", "2b", 0, 0, 0.5], ["Ga", "2c", 0, 0.5, 0.25], ["Se", "8g", 0.2227, 0.24, 0.64]], "relaxed_in": "r²SCAN+rVV10", "starting_structure": "a calculated one from the Materials Project"}, "values": {"band_gap_by_HISS_in_eV": 2.25, "excess_of_the_least_direct_gap_over_the_band_gap_by_HISS_in_eV": 0}, "notes_on_the_results": {"notes": ["Band gap (HISS): 2.25 eV, direct, at Γ. r²SCAN+rVV10's own gap is 1.41 eV, and direct."]}, "run_times": {"this_calculation": ["HISS single point with band energies (7 atoms, 5×5×5 k-mesh, bands at 2 k-points): 51 s on 16 vCPUs (AMD EPYC)."]}}